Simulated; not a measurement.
{"formula": "EuBiW2O9", "space_group": "Pnma", "property": "the gap and the moments in HISS, a hybrid with two range separations", "method": {"name": "a middle-range hybrid, starting from the crystal as relaxed in r²SCAN", "program": "dft", "run_in": "HISS", "in_general": "HISS has exact exchange only at middle range (Lucero et al., 2012). Spin–orbit coupling and zero-point motion are left out. Allowing for those, in our tests it usually beat HSE06 in main-group semiconductors above 1.5 eV (tetrahedral ones mostly within 0.3), copper and silver halides, and wide-gap ionic crystals, though there it stays too narrow. Narrower gaps were too wide, and transition-metal oxides' by up to 3 eV. The DFT code gives the levels and the moments, and our own scripts find the band edges among them.", "caveats": ["Spin–orbit coupling, which is left out, may narrow this gap. In our tests on 266 insulators with bismuth, pooled over methods from PBE and r²SCAN to hybrids and G₀W₀, it took 0.45 eV off the gap in the median, and up to 1.7.", "The authors of HISS fitted its three parameters partly to the band gaps of a small set of solids, and this crystal may have been among them."]}, "notes": ["The DFT code calculated the crystal as relaxed in r²SCAN, with no atom moved and in its magnetic order, in HISS, which has exact exchange only at middle range, on PBE: at most 36%, where two electrons are 0.8 Å apart, and none where they meet or are far apart."], "values": {"band_gap_by_HISS_in_eV": 4.16, "excess_of_the_least_direct_gap_over_the_band_gap_by_HISS_in_eV": 0.03}, "structure": {"cell": {"a": 32.385, "b": 5.664, "c": 3.994}, "sites": [["Eu", "4c", 0.1671, 0.25, 0.2326], ["Bi", "4c", 0.0274, 0.25, 0.8008], ["W", "4c", 0.2942, 0.25, 0.2965], ["W", "4c", 0.4217, 0.25, 0.7946], ["O", "4c", 0.2404, 0.25, 0.2243], ["O", "4c", 0.298, 0.25, 0.7424], ["O", "4c", 0.4275, 0.25, 0.2406], ["O", "8d", 0.0284, 0.5225, 0.234], ["O", "8d", 0.1117, 0.5036, 0.2334], ["O", "8d", 0.1784, 0.0243, 0.729]], "relaxed_in": "r²SCAN", "starting_structure": "a measured one from the Crystallography Open Database"}, "notes_on_the_results": {"notes": ["Band gap (HISS): 4.16 eV, indirect, from a point near k = (0.17, 0.3, 0) to a point near k = (0, 0, 0.2). Both edges belong to the majority spin. The least direct gap within one spin is 4.19 eV, at a point near k = (0.17, 0.3, 0). Spin–orbit coupling, which is left out, may narrow this gap. In our tests on 266 insulators with bismuth, pooled over methods from PBE and r²SCAN to hybrids and G₀W₀, it took 0.45 eV off the gap in the median, and up to 1.7. r²SCAN's own gap is 0.35 eV, from a point near k = (0.17, 0.37, 0.5) to a point near k = (0, 0.28, 0.06), and its least direct gap within one spin is 0.41 eV. Here k is in the reciprocal axes of the conventional cell.", "Moments in HISS: Eu 5.87 (5.93 before) μB, with a net moment of 6.00 μB per formula unit."]}, "run_times": {"this_calculation": ["HISS single point with band energies (52 atoms, 15 k-points, bands at 3 k-points, spin-polarised): 21 min on 32 vCPUs (Intel Xeon)."]}}